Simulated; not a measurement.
{"formula": "BaCaCdBi2", "space_group": "Cmc2_1", "property": "Bader charges", "method": {"name": "r²SCAN+rVV10, with Bader's analysis of the density", "program": "our DFT code", "known_error": "In our tests on over 100 crystals, our DFT code's and VASP's mean charges of an element differed by 0.01 e in the median, and by about 0.3 e at most, in perchlorates, where our DFT code's match a calculation with all the electrons."}, "notes": ["Sites are numbered by element in the order of the structure's list, and are given only where an element's atoms differ by 0.05 e or more.", "A Bader charge is not an oxidation state: in a salt it's usually smaller, and in an alloy it also counts how the atoms share the space.", "Our own script averages the atoms' charges, and gives any maximum of the density on a bond between two like atoms of a non-metal or metalloid to those atoms.", "The values leave out spin–orbit coupling.", "The remaining notes are on the crystal's structure and ground state.", "Without spin–orbit coupling, the gap in r²SCAN+rVV10 of a compound of Pb, Bi or Po can be far wider than the real one, as it is in PbTe and Bi₂Te₃.", "With spin–orbit coupling a gap in r²SCAN+rVV10 is usually too narrow, so it needn't be nearer the real one than the gap without."], "structure": {"cell": {"a": 4.834, "b": 18.937, "c": 7.513}, "sites": [["Ba", "4a", 0, 0.1981, 0], ["Ca", "4a", 0, 0.0186, 0.3079], ["Cd", "4a", 0, 0.406, 0.1375], ["Bi", "4a", 0, 0.1672, 0.516], ["Bi", "4a", 0, 0.4391, 0.5305]], "relaxed_in": "r²SCAN+rVV10", "starting_structure": "a calculated one, made by putting other elements into a structure from the Materials Project or the Crystallography Open Database and relaxing it with the learned potential PET-OMat"}, "values": {"mean_charges_e": {"Ba": 1.29, "Ca": 1.38, "Cd": 0.04, "Bi": -1.36}, "charges_of_unlike_sites_e": {"Bi1": -1.29, "Bi2": -1.43}, "mean_basin_volumes_Å3": {"Ba": 31.2, "Ca": 15.6, "Cd": 26.8, "Bi": 49.2}}, "ground_state": {"method": "r²SCAN+rVV10", "program": "our DFT code", "energy_above_hull_meV_per_atom": 0, "magnetic_order": "none"}, "run_times": {"this_property": ["Our DFT code, r²SCAN+rVV10 single point with Bader charges (10 atoms, 144 k-points): 71 s on 4 vCPUs (Intel Xeon)."]}}